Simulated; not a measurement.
{"material": "amorphous SiO₂/largely crystalline HfO₂ with an oxide layer of 75% Sr and 25% Ge", "family": "dipole layers between amorphous silica and largely crystalline hafnia", "design": {"dopant": "Ge", "codopant": "Sr", "share": 75}, "added_cations_1e14_per_cm2": {"Ge": 1.81, "Sr": 5.44}, "method": "Learned potentials made this structure. NEP89 quenched the two films, and PET-MAD relaxed them, and then, with every mass set to 25 u, melted the middle of the stack at 5000 K, held it at 3200 K for 4.5 ps, cooled it to 1400 K in 9 ps and then to 100 K, and relaxed it. r²SCAN at 500 eV (PAW, Γ point, dipole correction) then relaxed it for up to 12 steps, towards 0.12 eV/Å. Atoms tagged 0 stayed where the potentials put them, and those tagged 2 moved as one body. The undoped stacks' and crystalline oxides' values were calculated beforehand in the DFT code, with the same PAW files. A threshold shift is the vacuum step of a blank, which is the same stack with a layer of HfO₂, less this stack's.", "check_against_measurements": "This method missed its check: for six elements, differences between mean shifts were 0.32 V off, where 0.25 was allowed and predicting no change gives 0.44. That supports a large change's direction, and not its size. The other quantities are unchecked. No measured shift was compared for Ge. Measured with Sr alone, in other stacks: the most negative of five caps of unknown dose (Kirsch et al., Applied Physics Letters, 2008), whose shifts were 0.25 to 0.6 V in size (Sivasubramani et al., VLSI Symposium 2007).", "limits": "There is no silicon channel, gate metal or fixed charge, and the layer was put at the interface by hand. The potentials have no explicit long-range electrostatics. PET-MAD's energies favour large dipoles more than r²SCAN's do, so it probably exaggerates differences between layers. The slab's free faces can set its gap. The melt's height is fixed by an assumed volume for each oxide, which the added thickness mostly repeats.", "note": "This is one small glass. Its step scatters from glass to glass by 0.6 to 1.2 V, depending on the layer, so only the mean of many is a prediction. A state's shares are as the DFT code divides it among the atoms, and another division would give other shares.", "zero_of_the_shifts": "The blank only adds HfO₂ to HfO₂, which should shift nothing, yet its vacuum step lies 0.26 ± 0.05 V from that of the stack with no layer, for an unknown cause. So the zero of these shifts is unsure by about that much, and those from the blank were mostly more negative than the measured ones.", "threshold_shift_of_all_cells_V": {"mean": -0.923, "standard_error": 0.083, "cells": 128, "mean_from_the_stack_with_no_layer": -0.659}, "r2SCAN": {"vacuum_step_hafnia_less_silica_eV": -0.487, "slab_gap_eV": 3.557, "highest_filled_state_shares": {"O": 0.94, "Si": 0.0, "Hf": 0.05, "Ge": 0.0, "Sr": 0.01}, "lowest_empty_state_shares": {"O": 0.56, "Si": 0.04, "Hf": 0.19, "Ge": 0.11, "Sr": 0.11}, "threshold_shift_V": -0.28, "largest_force_left_eV_per_angstrom": 1.173, "dopants": {"Ge": {"effective_coordination_number": 4.43, "oxygen_bond_angstrom": 1.817, "share_of_its_oxygens_on_Si": 0.11, "share_of_its_oxygens_on_Hf": 0.78}, "Sr": {"effective_coordination_number": 5.33, "oxygen_bond_angstrom": 2.498, "share_of_its_oxygens_on_Si": 0.44, "share_of_its_oxygens_on_Hf": 0.56}}, "Si_O_Si_bridges": 46, "oxygens_on_one_Si": 5, "O_O_bonds": 0}, "structure_from_the_learned_potentials": {"cell_angstrom": [10.5, 10.5, 29.0], "elements": "O Si Si O O Si Si O O Si O O O O O O Si Si O O O O O Si O O O O O Si O O Si Si Si O O O O O Si O Si O O Si O Si O O O O O O Si Si Si O Si O Si O O O O O Si Si Si O O O O O Hf O O O O O Hf O Hf O Hf O O O O Hf O O O O O Hf O Hf Hf O Hf O O Hf Hf O O O O Hf O O Hf O O Hf Hf O Hf Hf O Hf Hf O O O Hf O O O O Hf O Hf O O Hf Hf O O O O O O O O O Ge O O Sr Sr O Ge O O Sr O O Sr Sr Sr", "tags": "100010010110110111110011000011111010011100101100100110011100101100100111222212212121221211222221122221211212112212211212111111212112211222111111111111111111111111", "positions_angstrom": [[0.921, 2.988, 10.822], [0.858, 0.258, 6.57], [0.683, 7.931, 6.222], [0.767, 7.976, 7.852], [6.777, 1.567, 14.627], [5.648, 7.048, 6.476], [1.409, 3.101, 6.635], [3.921, 5.82, 12.293], [6.904, 7.275, 5.424], [3.877, 1.087, 11.719], [0.214, 9.192, 12.19], [8.52, 2.298, 8.097], [4.603, 1.966, 12.901], [5.132, 0.091, 11.373], [2.857, 6.079, 7.942], [2.663, 0.108, 12.285], [2.363, 6.402, 12.287], [5.784, 2.612, 13.921], [8.753, 7.849, 11.26], [1.959, 9.067, 10.166], [10.346, 3.455, 6.376], [1.143, 9.414, 5.688], [9.995, 0.831, 11.398], [9.429, 9.693, 11.167], [4.306, 6.373, 5.82], [8.108, 4.556, 6.876], [7.948, 8.412, 7.509], [8.141, 2.042, 5.624], [7.827, 10.148, 11.536], [7.696, 2.646, 9.423], [8.666, 5.352, 11.832], [1.823, 6.208, 10.731], [5.037, 6.816, 11.425], [8.178, 8.204, 5.888], [6.554, 0.028, 10.602], [1.36, 10.481, 8.092], [1.685, 6.778, 5.694], [3.233, 1.838, 10.422], [6.395, 9.363, 9.506], [2.457, 8.031, 12.546], [8.206, 0.493, 6.178], [6.148, 6.028, 7.624], [8.289, 4.294, 13.044], [6.993, 0.261, 7.272], [1.518, 5.91, 13.566], [1.824, 9.291, 11.77], [1.627, 2.932, 8.222], [8.802, 3.104, 6.701], [9.94, 9.458, 9.63], [5.395, 8.51, 7.206], [6.852, 3.969, 9.127], [8.788, 3.011, 10.519], [4.215, 6.849, 9.999], [9.749, 0.4, 6.692], [2.838, 5.842, 6.348], [2.198, 2.97, 9.783], [8.056, 6.464, 10.766], [6.754, 3.654, 13.044], [6.639, 9.308, 7.941], [1.596, 1.596, 6.002], [9.989, 2.422, 11.398], [2.412, 4.269, 6.062], [6.466, 6.213, 10.977], [6.736, 1.466, 9.914], [9.667, 7.594, 5.698], [8.064, 9.692, 5.183], [2.99, 5.88, 9.557], [0.899, 9.18, 8.943], [7.376, 5.182, 8.193], [8.336, 6.063, 9.2], [9.518, 3.103, 12.871], [3.146, 4.283, 9.799], [4.654, 6.472, 22.006], [4.324, 8.222, 23.817], [3.175, 9.972, 23.391], [7.132, 4.722, 23.77], [8.497, 1.073, 19.634], [9.577, 8.225, 23.814], [7.175, 9.975, 21.811], [8.3, 9.405, 17.831], [0.511, 1.222, 22.284], [0.733, 4.82, 20.132], [5.768, 4.721, 22.292], [0.116, 7.826, 15.645], [3.178, 2.972, 23.388], [1.88, 4.727, 23.767], [3.25, 4.727, 19.57], [7.181, 6.466, 21.809], [4.84, 3.432, 15.003], [4.771, 8.502, 17.199], [4.651, 2.972, 21.998], [4.65, 9.975, 22.006], [9.902, 6.476, 22.001], [1.879, 1.222, 23.757], [9.576, 4.727, 23.817], [2.218, 9.844, 19.482], [8.077, 9.613, 15.089], [8.431, 6.472, 23.394], [5.766, 1.224, 22.296], [9.574, 1.218, 23.812], [8.429, 2.973, 23.399], [2.15, 1.994, 15.297], [1.926, 2.976, 21.804], [2.279, 2.967, 19.569], [2.32, 6.45, 19.78], [7.181, 2.973, 21.813], [9.425, 1.392, 16.981], [9.902, 2.976, 22.009], [3.257, 1.182, 19.722], [9.948, 8.248, 18.647], [9.896, 9.972, 21.996], [7.135, 8.222, 23.763], [7.125, 2.806, 19.605], [1.926, 9.969, 21.804], [1.93, 6.472, 21.804], [7.303, 9.832, 19.736], [7.074, 6.611, 19.62], [4.32, 1.227, 23.816], [1.459, 6.436, 16.047], [3.178, 6.471, 23.392], [0.821, 8.199, 20.184], [4.789, 1.012, 18.224], [10.241, 4.866, 18.353], [6.06, 7.031, 17.962], [8.583, 8.25, 20.078], [5.914, 1.259, 20.169], [0.517, 4.726, 22.29], [1.045, 6.623, 18.13], [1.882, 8.224, 23.761], [10.487, 5.026, 16.405], [0.668, 9.795, 18.181], [8.429, 9.972, 23.393], [7.132, 1.226, 23.772], [7.562, 0.414, 16.388], [6.062, 8.157, 20.328], [4.322, 4.718, 23.811], [0.515, 8.226, 22.286], [5.764, 8.223, 22.292], [5.694, 7.882, 15.527], [3.277, 10.131, 17.676], [8.829, 6.364, 18.389], [5.686, 9.755, 18.628], [3.636, 2.677, 17.626], [3.316, 8.1, 19.278], [0.648, 1.364, 20.008], [8.542, 5.121, 14.385], [2.769, 4.806, 15.921], [3.277, 3.131, 15.961], [8.941, 3.407, 18.895], [3.05, 7.678, 16.201], [1.6, 9.995, 15.956], [7.92, 7.321, 16.168], [5.298, 7.959, 12.458], [9.914, 1.763, 18.697], [6.541, 2.043, 17.8], [5.504, 10.423, 16.35], [5.967, 9.667, 13.878], [6.408, 4.692, 20.0], [0.821, 2.994, 18.112], [10.421, 3.001, 15.273], [4.584, 6.027, 14.68], [9.855, 7.117, 13.386]]}, "structure_after_r2SCAN": {"cell_angstrom": [10.5, 10.5, 29.0], "elements": "O Si Si O O Si Si O O Si O O O O O O Si Si O O O O O Si O O O O O Si O O Si Si Si O O O O O Si O Si O O Si O Si O O O O O O Si Si Si O Si O Si O O O O O Si Si Si O O O O O Hf O O O O O Hf O Hf O Hf O O O O Hf O O O O O Hf O Hf Hf O Hf O O Hf Hf O O O O Hf O O Hf O O Hf Hf O Hf Hf O Hf Hf O O O Hf O O O O Hf O Hf O O Hf Hf O O O O O O O O O Ge O O Sr Sr O Ge O O Sr O O Sr Sr Sr", "tags": "100010010110110111110011000011111010011100101100100110011100101100100111222212212121221211222221122221211212112212211212111111212112211222111111111111111111111111", "positions_angstrom": [[0.98, 2.943, 10.799], [0.858, 0.258, 6.57], [0.683, 7.931, 6.222], [0.767, 7.976, 7.852], [7.01, 1.054, 13.882], [5.648, 7.048, 6.476], [1.409, 3.101, 6.635], [4.115, 5.924, 12.322], [6.904, 7.275, 5.424], [3.923, 1.104, 11.618], [0.28, 9.206, 12.166], [8.52, 2.298, 8.097], [4.646, 2.135, 12.657], [5.174, 0.133, 11.33], [2.857, 6.079, 7.942], [2.698, 0.137, 12.204], [2.553, 6.447, 12.303], [6.069, 2.281, 13.573], [8.861, 7.825, 11.27], [1.982, 9.026, 10.148], [10.346, 3.455, 6.376], [1.143, 9.414, 5.688], [10.025, 0.802, 11.373], [9.464, 9.658, 11.164], [4.306, 6.373, 5.82], [8.108, 4.556, 6.876], [7.948, 8.412, 7.509], [8.141, 2.042, 5.624], [7.874, 10.076, 11.484], [7.714, 2.649, 9.432], [8.904, 5.301, 11.742], [2.034, 6.27, 10.744], [5.165, 6.829, 11.307], [8.178, 8.204, 5.888], [6.589, 0.005, 10.599], [1.36, 10.481, 8.092], [1.685, 6.778, 5.694], [3.255, 1.766, 10.284], [6.405, 9.357, 9.492], [2.447, 8.063, 12.642], [8.206, 0.493, 6.178], [6.148, 6.028, 7.624], [8.466, 4.239, 12.941], [6.993, 0.261, 7.272], [1.688, 5.799, 13.5], [1.881, 9.301, 11.744], [1.627, 2.932, 8.222], [8.802, 3.104, 6.701], [9.948, 9.446, 9.617], [5.395, 8.51, 7.206], [6.852, 3.969, 9.127], [8.836, 3.0, 10.508], [4.448, 6.624, 9.867], [9.749, 0.4, 6.692], [2.838, 5.842, 6.348], [2.233, 2.926, 9.745], [8.184, 6.428, 10.789], [6.951, 3.548, 12.899], [6.639, 9.308, 7.941], [1.596, 1.596, 6.002], [10.049, 2.385, 11.354], [2.412, 4.269, 6.062], [6.631, 6.181, 11.209], [6.796, 1.449, 9.92], [9.667, 7.594, 5.698], [8.064, 9.692, 5.183], [3.099, 5.825, 9.53], [0.899, 9.18, 8.943], [7.376, 5.182, 8.193], [8.327, 6.071, 9.199], [9.687, 3.065, 12.84], [3.172, 4.235, 9.788], [5.358, 5.696, 21.627], [5.028, 7.446, 23.438], [3.88, 9.196, 23.012], [7.837, 3.946, 23.392], [9.198, 0.27, 19.252], [10.281, 7.449, 23.435], [7.88, 9.2, 21.432], [8.793, 8.779, 17.392], [1.216, 0.446, 21.906], [1.417, 4.024, 19.752], [6.473, 3.945, 21.914], [0.431, 7.227, 15.916], [3.883, 2.196, 23.01], [2.585, 3.952, 23.388], [3.934, 3.993, 19.228], [7.886, 5.69, 21.43], [5.398, 2.888, 14.948], [5.228, 7.761, 16.978], [5.356, 2.196, 21.619], [5.354, 9.199, 21.628], [10.607, 5.7, 21.622], [2.584, 0.446, 23.378], [10.28, 3.952, 23.439], [2.843, 9.159, 19.156], [8.656, 9.032, 14.647], [9.136, 5.696, 23.015], [6.471, 0.448, 21.917], [10.278, 0.442, 23.434], [9.134, 2.197, 23.02], [2.797, 1.312, 14.986], [2.63, 2.2, 21.426], [2.948, 2.23, 19.219], [2.963, 5.675, 19.406], [7.886, 2.197, 21.434], [10.097, 0.667, 16.582], [10.606, 2.2, 21.63], [3.932, 0.436, 19.398], [10.689, 7.475, 18.128], [10.6, 9.196, 21.617], [7.839, 7.446, 23.384], [7.842, 2.045, 19.264], [2.63, 9.193, 21.425], [2.635, 5.696, 21.426], [7.92, 9.064, 19.352], [7.706, 5.816, 19.258], [5.025, 0.451, 23.438], [1.887, 5.767, 15.635], [3.882, 5.695, 23.013], [1.49, 7.437, 19.767], [5.467, 0.321, 17.865], [10.871, 4.085, 17.969], [6.54, 6.232, 17.666], [9.228, 7.492, 19.509], [6.626, 0.489, 19.788], [1.221, 3.95, 21.911], [1.674, 5.785, 17.782], [2.587, 7.448, 23.382], [10.969, 4.273, 15.989], [1.25, 9.16, 17.866], [9.134, 9.196, 23.014], [7.837, 0.45, 23.393], [8.223, -0.279, 16.121], [6.746, 7.398, 19.96], [5.027, 3.942, 23.433], [1.22, 7.45, 21.907], [6.469, 7.448, 21.914], [6.12, 7.318, 15.262], [3.879, 9.444, 17.323], [9.406, 5.488, 18.053], [6.233, 9.0, 18.303], [4.241, 1.986, 17.362], [3.931, 7.356, 18.859], [1.356, 0.592, 19.656], [8.556, 5.134, 14.241], [3.194, 4.133, 15.594], [3.814, 2.493, 15.738], [9.654, 2.598, 18.581], [3.478, 6.984, 15.876], [2.22, 9.366, 15.655], [8.28, 6.627, 16.042], [5.231, 8.192, 11.978], [10.615, 0.964, 18.33], [7.243, 1.354, 17.446], [6.168, 9.912, 16.064], [6.393, 9.206, 13.675], [7.076, 3.902, 19.662], [1.492, 2.212, 17.719], [11.068, 2.233, 14.905], [5.166, 5.358, 14.487], [9.975, 7.209, 13.438]]}, "run_times": ["melt and quench of 2 cells with the learned potential PET-MAD, 64 runs (162 atoms): 2,434 to 6,188 s each on 4 vCPUs (AMD EPYC, Intel Xeon).", "r²SCAN relaxation, 128 runs (162 atoms): 106 to 1,242 s each on 16 vCPUs (AMD EPYC, Intel Xeon).", "HSE06 single point, 4 runs (162 atoms): 413 to 866 s each on 16 vCPUs (AMD EPYC, Intel Xeon)."]}